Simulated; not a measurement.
{"formula": "Np3HfZr2N6", "space_group": "C2/m", "property": "orbital make-up of the electronic states", "method": {"name": "r²SCAN, with Löwdin's projections of the states", "program": "our DFT code", "known_error": "In our tests on 61 crystals, our DFT code and VASP agreed within 0.05 eV on a centre and 1 point on a share nine times in ten, but another choice of orbitals often changes a share by 10 to 60% of itself, and typically moves a centre by 0.1 eV, or by 0.3 for an early metal's d and 0.7 for a metal's p."}, "notes": ["Our DFT code projects the states on free atoms' orbitals, made orthogonal by Löwdin's method, and our own script averages over energy, so counts and shares are approximate.", "A shell's centre is the mean energy of the middle 80% of its filled states, over all its element's atoms, and its marks are the means around their 10% and 90% points. Its count includes its share of the bonds, so a formally empty shell has one too.", "What a shell has below the lowest energy that is counted, as in the 2s bands of N, O and F, is left out, so its count can be short.", "Energies are from the Fermi level, and states are counted down to −12 eV. A shell may have gaps between its marks, so its centre is a mean and needn't be a level. Weight in a distant band can pull a mark far out, and the centre too.", "In reality the 5f states of Np are much changed by spin–orbit coupling and by correlation, which are left out, so their figures are only a rough guide.", "Densities of states are of both spins, and are converged to about 5%, except beside narrow peaks and in dips. Those at the Fermi level are averaged over about 0.1 eV, so beside a steep edge they take in its tail.", "The rest of the states lies in shells that aren't named, such as most elements' outer s, or in no orbital, as between the atoms. Most metals' empty p shells aren't projected on, so their neighbours' counts and shares take in part of that weight.", "The d shell of Np is wide enough to take in part of the neighbours' states, so its weight in the filled states and at the Fermi level can be too high.", "These states are calculated without spin–orbit coupling, which would split Hf 5d.", "The remaining notes are on the crystal's structure and ground state.", "A partly filled 5f shell has several states in r²SCAN, and a calculation can end in one that is up to 0.1 eV per atom above the lowest, with another gap and another ranking of the magnetic orders. In our tests, r²SCAN's volumes for metals with moments on uranium, plutonium or americium ran from 6% too small to 15% too large.", "The ground state's moments on neptunium are the spins alone, without the orbital moments that spin–orbit coupling brings. The real moments on neptunium, and their order, may be quite different, and in many such metals they vanish.", "DFT can miss strong correlation in the 5f bands of neptunium, so the real states at the Fermi level may be quite different.", "r²SCAN can give a metal moments that are too large, or that the real one lacks, and can choose the wrong order."], "structure": {"cell": {"a": 5.764, "b": 9.986, "c": 5.895, "beta": 109}, "sites": [["Np", "2a", 0, 0, 0], ["Np", "4g", 0, 0.3321, 0], ["Hf", "2d", 0, 0.5, 0.5], ["Zr", "4h", 0, 0.1665, 0.5], ["N", "4i", 0.2473, 0, 0.7244], ["N", "8j", 0.2381, 0.3361, 0.7232]], "relaxed_in": "r²SCAN", "starting_structure": "a calculated one from the Alexandria database"}, "values": {"filled_shells": {"Np 6d": {"electrons_per_atom": 1.8, "centre_eV": -3.68, "lower_mark_eV": -6.0, "upper_mark_eV": -0.8}, "Np 5f": {"electrons_per_atom": 4.0, "centre_eV": -1.13, "lower_mark_eV": -3.3, "upper_mark_eV": -0.3}, "Hf 5d": {"electrons_per_atom": 2.2, "centre_eV": -4.05, "lower_mark_eV": -5.9, "upper_mark_eV": -0.9}, "Zr 4d": {"electrons_per_atom": 2.3, "centre_eV": -3.66, "lower_mark_eV": -5.8, "upper_mark_eV": -0.6}, "N 2p": {"electrons_per_atom": 4.0, "centre_eV": -4.38, "lower_mark_eV": -5.9, "upper_mark_eV": -3.2}}, "states_at_the_fermi_level_per_eV_per_atom": 0.43, "mean_states_per_eV_per_atom_in_ranges_from_the_fermi_level": {"−1.5 to 0 eV": 0.7, "−0.3 to 0 eV": 0.58, "0 to 0.3 eV": 0.45, "0 to 1.5 eV": 0.79}, "shares_at_the_fermi_level_percent": {"Np 5f": 61, "Np 6d": 15, "Zr 4d": 11, "N 2p": 6, "Hf 5d": 5, "the rest": 2}, "states_at_the_fermi_level_per_eV_per_atom_of_its_element": {"Np 6d": 0.26, "Np 5f": 1.04, "Hf 5d": 0.25, "Zr 4d": 0.28, "N 2p": 0.054}}, "ground_state": {"method": "r²SCAN", "program": "our DFT code", "energy_above_hull_meV_per_atom": 0, "magnetic_order": "antiferromagnetic"}, "notes_on_the_results": {"notes": ["Within 1.5 eV of the Fermi level the density of states, per eV and atom and averaged over about 0.1 eV, is highest (1.07) at the upper end of that range. Within 1.5 eV of the Fermi level it is lowest (0.22) at −0.85 eV."]}, "run_times": {"this_property": ["Our DFT code, r²SCAN single point with density of states (24 atoms, 196 k-points, 1,014-point k-mesh for the density of states, spin-polarised): 3.9 min on 16 vCPUs (AMD EPYC)."]}}